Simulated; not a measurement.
{"series": "Core levels after adsorption of O3 on the bare (100) faces of group IV", "what_changes": "the crystal", "about": "These values are gathered from the members' own records, and the series may have further members that aren't given here. A pair of members is compared in the methods that have both. The methods disagree on it if two put it in opposite orders, each by more than any stated margin, and it's otherwise too close to tell if one is within that margin. Signs are counted likewise. A percentage is null where the mean size is within the margin. Agreement between methods doesn't show that they're right.", "quantities": [{"quantity": "O 1s binding energy from the clean face's vacuum level, in eV", "methods_and_checks": ["Plane-wave PAW DFT in VASP 6.6.1, as the difference of total energies with and without a core hole, corrected on a surface for the hole's periodic images. Each functional takes the same structure, which r²SCAN+rVV10 in our DFT code relaxed, mostly from a learned potential's proposal. Each element's binding energies are tied to one measured line, so the functionals' agreement on their size shows little, and it's their changes between members that test them. The runs have a frozen core, and on our test molecules r²SCAN's 2p shifts of Al, Si, P and S were on average 6 to 7% larger than all-electron PySCF's, by up to 0.6 eV, and some metals' were off by as large a share or more. A small shift whose initial- and final-state parts nearly cancel can be off by a larger one. A member with unlike atoms of an element gives the sort that its note names. Unless the quantity names an element, that atom can be of another element from one member to the next, as the one that binds comes first. Outside metals each face has its own zero, its vacuum level, so a change of binding energy between faces includes that of their potentials, and spectra wouldn't show it as it stands. Members can differ in their site and coverage, and their own records have the known errors."], "members": [{"member": "bare Si₀.₅Ge₀.₅(100), with buckled dimers (p(2×2))", "note": "1s of O in O3, bonded to O, and to Si of the surface; its own record has a doubt. Its energy was slow to settle, probably as electrons drifted into a level that the hole pulls down, so every functional's value may include some or all of that transfer.", "r²SCAN": 536.06, "HSE06": 536.17, "PBEsol": 536.07}, {"member": "bare Ge(100), with buckled dimers (p(2×2))", "note": "1s of O in O3, bonded to O, and to Ge of the surface; its own record has a doubt. Its energy was slow to settle, probably as electrons drifted into a level that the hole pulls down, so every functional's value may include some or all of that transfer.", "r²SCAN": 536.05, "HSE06": 536.07, "PBEsol": 536.12}], "agreement": {"margin": 0.1, "all methods": {"on_each_member's_sign": {"agree": 2, "disagree": 0}, "on_each_pair's_order": {"agree": 0, "disagree": 0, "too_close_to_tell": 1}}, "HSE06 against r²SCAN": {"on_each_member's_sign": {"agree": 2, "disagree": 0}, "on_each_pair's_order": {"agree": 0, "disagree": 0, "too_close_to_tell": 1}, "mean_difference": 0.065, "mean_absolute_difference_as_percent_of_the_mean_size": 0.0, "mean_absolute_difference_in_changes_between_members_as_percent_of_their_mean_size": null}, "PBEsol against r²SCAN": {"on_each_member's_sign": {"agree": 2, "disagree": 0}, "on_each_pair's_order": {"agree": 0, "disagree": 0, "too_close_to_tell": 1}, "mean_difference": 0.04, "mean_absolute_difference_as_percent_of_the_mean_size": 0.0, "mean_absolute_difference_in_changes_between_members_as_percent_of_their_mean_size": null}}}, {"quantity": "shift from free O3's O bonded to O, in eV", "methods_and_checks": ["Plane-wave PAW DFT in VASP 6.6.1, as the difference of total energies with and without a core hole, corrected on a surface for the hole's periodic images. Each functional takes the same structure, which r²SCAN+rVV10 in our DFT code relaxed, mostly from a learned potential's proposal. Each element's binding energies are tied to one measured line, so the functionals' agreement on their size shows little, and it's their changes between members that test them. The runs have a frozen core, and on our test molecules r²SCAN's 2p shifts of Al, Si, P and S were on average 6 to 7% larger than all-electron PySCF's, by up to 0.6 eV, and some metals' were off by as large a share or more. A small shift whose initial- and final-state parts nearly cancel can be off by a larger one. A member with unlike atoms of an element gives the sort that its note names. Unless the quantity names an element, that atom can be of another element from one member to the next, as the one that binds comes first. Outside metals each face has its own zero, its vacuum level, so a change of binding energy between faces includes that of their potentials, and spectra wouldn't show it as it stands. Members can differ in their site and coverage, and their own records have the known errors."], "members": [{"member": "bare Si₀.₅Ge₀.₅(100), with buckled dimers (p(2×2))", "note": "1s of O in O3, bonded to O, and to Si of the surface; counted from free O3's O bonded to O; its own record has a doubt. Its energy was slow to settle, probably as electrons drifted into a level that the hole pulls down, so every functional's value may include some or all of that transfer.", "r²SCAN": -5.69, "HSE06": -5.59, "PBEsol": -5.71}, {"member": "bare Ge(100), with buckled dimers (p(2×2))", "note": "1s of O in O3, bonded to O, and to Ge of the surface; counted from free O3's O bonded to O; its own record has a doubt. Its energy was slow to settle, probably as electrons drifted into a level that the hole pulls down, so every functional's value may include some or all of that transfer.", "r²SCAN": -5.7, "HSE06": -5.69, "PBEsol": -5.65}], "agreement": {"margin": 0.1, "all methods": {"on_each_member's_sign": {"agree": 2, "disagree": 0}, "on_each_pair's_order": {"agree": 0, "disagree": 0, "too_close_to_tell": 1}}, "HSE06 against r²SCAN": {"on_each_member's_sign": {"agree": 2, "disagree": 0}, "on_each_pair's_order": {"agree": 0, "disagree": 0, "too_close_to_tell": 1}, "mean_difference": 0.055, "mean_absolute_difference_as_percent_of_the_mean_size": 1.0, "mean_absolute_difference_in_changes_between_members_as_percent_of_their_mean_size": null}, "PBEsol against r²SCAN": {"on_each_member's_sign": {"agree": 2, "disagree": 0}, "on_each_pair's_order": {"agree": 0, "disagree": 0, "too_close_to_tell": 1}, "mean_difference": 0.015, "mean_absolute_difference_as_percent_of_the_mean_size": 0.6, "mean_absolute_difference_in_changes_between_members_as_percent_of_their_mean_size": null}}}, {"quantity": "shift from free O3's O bonded to 2 O, in eV", "methods_and_checks": ["Plane-wave PAW DFT in VASP 6.6.1, as the difference of total energies with and without a core hole, corrected on a surface for the hole's periodic images. Each functional takes the same structure, which r²SCAN+rVV10 in our DFT code relaxed, mostly from a learned potential's proposal. Each element's binding energies are tied to one measured line, so the functionals' agreement on their size shows little, and it's their changes between members that test them. The runs have a frozen core, and on our test molecules r²SCAN's 2p shifts of Al, Si, P and S were on average 6 to 7% larger than all-electron PySCF's, by up to 0.6 eV, and some metals' were off by as large a share or more. A small shift whose initial- and final-state parts nearly cancel can be off by a larger one. A member with unlike atoms of an element gives the sort that its note names. Unless the quantity names an element, that atom can be of another element from one member to the next, as the one that binds comes first. Outside metals each face has its own zero, its vacuum level, so a change of binding energy between faces includes that of their potentials, and spectra wouldn't show it as it stands. Members can differ in their site and coverage, and their own records have the known errors."], "members": [{"member": "bare Si₀.₅Ge₀.₅(100), with buckled dimers (p(2×2))", "note": "1s of O in O3, bonded to 2 O; counted from free O3's O bonded to 2 O; its own record has a doubt. Its energy was slow to settle, probably as electrons drifted into a level that the hole pulls down, so every functional's value may include some or all of that transfer.", "r²SCAN": -9.44, "HSE06": -9.46, "PBEsol": -9.38}, {"member": "bare Ge(100), with buckled dimers (p(2×2))", "note": "1s of O in O3, bonded to 2 O; counted from free O3's O bonded to 2 O; its own record has a doubt. Its energy was slow to settle, probably as electrons drifted into a level that the hole pulls down, so every functional's value may include some or all of that transfer.", "r²SCAN": -9.39, "HSE06": -9.51, "PBEsol": -9.29}], "agreement": {"margin": 0.1, "all methods": {"on_each_member's_sign": {"agree": 2, "disagree": 0}, "on_each_pair's_order": {"agree": 0, "disagree": 0, "too_close_to_tell": 1}}, "HSE06 against r²SCAN": {"on_each_member's_sign": {"agree": 2, "disagree": 0}, "on_each_pair's_order": {"agree": 0, "disagree": 0, "too_close_to_tell": 1}, "mean_difference": -0.07, "mean_absolute_difference_as_percent_of_the_mean_size": 0.7, "mean_absolute_difference_in_changes_between_members_as_percent_of_their_mean_size": null}, "PBEsol against r²SCAN": {"on_each_member's_sign": {"agree": 2, "disagree": 0}, "on_each_pair's_order": {"agree": 0, "disagree": 0, "too_close_to_tell": 1}, "mean_difference": 0.08, "mean_absolute_difference_as_percent_of_the_mean_size": 0.8, "mean_absolute_difference_in_changes_between_members_as_percent_of_their_mean_size": null}}}, {"quantity": "shift from the substrate's own line, of a surface atom that the species has changed, in eV", "methods_and_checks": ["Plane-wave PAW DFT in VASP 6.6.1, as the difference of total energies with and without a core hole, corrected on a surface for the hole's periodic images. Each functional takes the same structure, which r²SCAN+rVV10 in our DFT code relaxed, mostly from a learned potential's proposal. Each element's binding energies are tied to one measured line, so the functionals' agreement on their size shows little, and it's their changes between members that test them. The runs have a frozen core, and on our test molecules r²SCAN's 2p shifts of Al, Si, P and S were on average 6 to 7% larger than all-electron PySCF's, by up to 0.6 eV, and some metals' were off by as large a share or more. A small shift whose initial- and final-state parts nearly cancel can be off by a larger one. A member with unlike atoms of an element gives the sort that its note names. Unless the quantity names an element, that atom can be of another element from one member to the next, as the one that binds comes first. Outside metals each face has its own zero, its vacuum level, so a change of binding energy between faces includes that of their potentials, and spectra wouldn't show it as it stands. Members can differ in their site and coverage, and their own records have the known errors."], "members": [{"member": "bare Si₀.₅Ge₀.₅(100), with buckled dimers (p(2×2))", "note": "2p3/2 of surface Si bonded to Si and 2 Ge, and to O of the species", "r²SCAN": 0.39, "HSE06": 0.42, "PBEsol": 0.34}, {"member": "bare Ge(100), with buckled dimers (p(2×2))", "note": "3d5/2 of surface Ge bonded to 3 Ge, and to O of the species", "r²SCAN": 0.19, "HSE06": 0.22, "PBEsol": 0.18}], "agreement": {"margin": 0.1, "all methods": {"on_each_member's_sign": {"agree": 2, "disagree": 0}, "on_each_pair's_order": {"agree": 1, "disagree": 0}}, "HSE06 against r²SCAN": {"on_each_member's_sign": {"agree": 2, "disagree": 0}, "on_each_pair's_order": {"agree": 1, "disagree": 0}, "mean_difference": 0.03, "mean_absolute_difference_as_percent_of_the_mean_size": 10.3, "mean_absolute_difference_in_changes_between_members_as_percent_of_their_mean_size": 0.0}, "PBEsol against r²SCAN": {"on_each_member's_sign": {"agree": 2, "disagree": 0}, "on_each_pair's_order": {"agree": 1, "disagree": 0}, "mean_difference": -0.03, "mean_absolute_difference_as_percent_of_the_mean_size": 10.3, "mean_absolute_difference_in_changes_between_members_as_percent_of_their_mean_size": 20.0}}}]}